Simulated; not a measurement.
{"formula": "C28H28Br2N4O10Zn", "space_group": "P-1", "property": "electric field gradients and quadrupole couplings", "method": {"name": "r²SCAN+rVV10", "program": "dft", "known_error": "In our tests on 74 crystals, 83 quadrupole couplings of various elements lay typically 10% from the measured ones, and within 25% four times in five, though small ones can be far off."}, "notes": ["The gradients are for atoms at rest. Vzz is the tensor's principal value of largest size. A coupling is the size of eQVzz/h, for the isotope's tabulated quadrupole moment Q (Stone, IAEA, INDC(NDS)-0833, 2021). A site's number counts its element's sites in the structure's order.", "Our tests had no ²H, and no ¹⁴N in a molecule. Where water or a CH₃, NH₃ or NH₄ group turns, a measured coupling is an average, and can be far smaller.", "The remaining notes are on the crystal's structure and ground state.", "In a crystal of molecules, the gap in r²SCAN+rVV10 was typically 35 to 45% narrower than by G₀W₀ in our tests."], "caution": "Some of these results are doubtful; see the notes after them.", "values": {"sites": {"N1": {"Vzz_1e21_V_per_m2": -7.69, "asymmetry": 0.17, "isotope": "14N", "quadrupole_coupling_size_MHz": 3.8, "highest_NQR_line_MHz": 3.01}, "N2": {"Vzz_1e21_V_per_m2": -7.25, "asymmetry": 0.2, "isotope": "14N", "quadrupole_coupling_size_MHz": 3.58, "highest_NQR_line_MHz": 2.86}, "H1": {"Vzz_1e21_V_per_m2": 2.75, "asymmetry": 0.08, "isotope": "2H", "quadrupole_coupling_size_MHz": 0.19, "highest_NQR_line_MHz": 0.147}, "H2": {"Vzz_1e21_V_per_m2": 2.73, "asymmetry": 0.06, "isotope": "2H", "quadrupole_coupling_size_MHz": 0.189, "highest_NQR_line_MHz": 0.144}, "H3": {"Vzz_1e21_V_per_m2": 3.61, "asymmetry": 0.19, "isotope": "2H", "quadrupole_coupling_size_MHz": 0.249, "highest_NQR_line_MHz": 0.199}, "H4": {"Vzz_1e21_V_per_m2": 2.96, "asymmetry": 0.13, "isotope": "2H", "quadrupole_coupling_size_MHz": 0.205, "highest_NQR_line_MHz": 0.16}, "H5": {"Vzz_1e21_V_per_m2": 2.29, "asymmetry": 0.24, "isotope": "2H", "quadrupole_coupling_size_MHz": 0.158, "highest_NQR_line_MHz": 0.128}, "H6": {"Vzz_1e21_V_per_m2": 2.75, "asymmetry": 0.07, "isotope": "2H", "quadrupole_coupling_size_MHz": 0.19, "highest_NQR_line_MHz": 0.146}, "H7": {"Vzz_1e21_V_per_m2": 3.3, "asymmetry": 0.1, "isotope": "2H", "quadrupole_coupling_size_MHz": 0.228, "highest_NQR_line_MHz": 0.177}, "H8": {"Vzz_1e21_V_per_m2": 2.8, "asymmetry": 0.07, "isotope": "2H", "quadrupole_coupling_size_MHz": 0.193, "highest_NQR_line_MHz": 0.149}, "H9": {"Vzz_1e21_V_per_m2": 2.88, "asymmetry": 0.08, "isotope": "2H", "quadrupole_coupling_size_MHz": 0.199, "highest_NQR_line_MHz": 0.153}, "H10": {"Vzz_1e21_V_per_m2": 2.76, "asymmetry": 0.07, "isotope": "2H", "quadrupole_coupling_size_MHz": 0.191, "highest_NQR_line_MHz": 0.146}, "H11": {"Vzz_1e21_V_per_m2": 2.85, "asymmetry": 0.04, "isotope": "2H", "quadrupole_coupling_size_MHz": 0.197, "highest_NQR_line_MHz": 0.15}, "H12": {"Vzz_1e21_V_per_m2": 2.89, "asymmetry": 0.02, "isotope": "2H", "quadrupole_coupling_size_MHz": 0.2, "highest_NQR_line_MHz": 0.151}, "H13": {"Vzz_1e21_V_per_m2": 2.69, "asymmetry": 0.06, "isotope": "2H", "quadrupole_coupling_size_MHz": 0.186, "highest_NQR_line_MHz": 0.142}, "H14": {"Vzz_1e21_V_per_m2": 2.86, "asymmetry": 0.06, "isotope": "2H", "quadrupole_coupling_size_MHz": 0.197, "highest_NQR_line_MHz": 0.151}, "Zn": {"Vzz_1e21_V_per_m2": -3.91, "asymmetry": 0.23, "isotope": "67Zn", "quadrupole_coupling_size_MHz": 11.5, "highest_NQR_line_MHz": 3.42}, "C1": {"Vzz_1e21_V_per_m2": 3.2, "asymmetry": 0.73}, "C2": {"Vzz_1e21_V_per_m2": 3.28, "asymmetry": 0.15}, "C3": {"Vzz_1e21_V_per_m2": 3.25, "asymmetry": 0.39}, "C4": {"Vzz_1e21_V_per_m2": 3.55, "asymmetry": 0.35}, "C5": {"Vzz_1e21_V_per_m2": 2.31, "asymmetry": 0.52}, "C6": {"Vzz_1e21_V_per_m2": -3.37, "asymmetry": 0.37}, "C7": {"Vzz_1e21_V_per_m2": 1.36, "asymmetry": 0.46}, "C8": {"Vzz_1e21_V_per_m2": 3.3, "asymmetry": 0.8}, "C9": {"Vzz_1e21_V_per_m2": 2.07, "asymmetry": 0.15}, "C10": {"Vzz_1e21_V_per_m2": 2.92, "asymmetry": 0.14}, "C11": {"Vzz_1e21_V_per_m2": 4.16, "asymmetry": 0.09}, "C12": {"Vzz_1e21_V_per_m2": 2.85, "asymmetry": 0.2}, "C13": {"Vzz_1e21_V_per_m2": 3.34, "asymmetry": 0.14}, "C14": {"Vzz_1e21_V_per_m2": 3.22, "asymmetry": 0.89}, "O1": {"Vzz_1e21_V_per_m2": -10.8, "asymmetry": 0.84, "isotope": "17O", "quadrupole_coupling_size_MHz": 6.69, "highest_NQR_line_MHz": 1.82}, "O2": {"Vzz_1e21_V_per_m2": -11.5, "asymmetry": 0.88, "isotope": "17O", "quadrupole_coupling_size_MHz": 7.11, "highest_NQR_line_MHz": 1.92}, "O3": {"Vzz_1e21_V_per_m2": 13.5, "asymmetry": 0.52, "isotope": "17O", "quadrupole_coupling_size_MHz": 8.37, "highest_NQR_line_MHz": 2.4}, "O4": {"Vzz_1e21_V_per_m2": -12.1, "asymmetry": 0.76, "isotope": "17O", "quadrupole_coupling_size_MHz": 7.49, "highest_NQR_line_MHz": 2.06}, "O5": {"Vzz_1e21_V_per_m2": -13.7, "asymmetry": 0.47, "isotope": "17O", "quadrupole_coupling_size_MHz": 8.47, "highest_NQR_line_MHz": 2.44}, "Br": {"Vzz_1e21_V_per_m2": 73.9, "asymmetry": 0.06, "Vzz_axis": "towards a neighbouring C", "isotope": "79Br", "quadrupole_coupling_size_MHz": 551, "highest_NQR_line_MHz": 276}}}, "structure": {"cell": {"a": 7.928, "b": 10.024, "c": 10.257, "alpha": 65.56, "beta": 74.07, "gamma": 81.4}, "sites": [["N", "2i", 0.0272, 0.5849, 0.7529], ["N", "2i", 0.1592, 0.1423, 0.0136], ["H", "2i", 0.0494, 0.7548, 0.8907], ["H", "2i", 0.0182, 0.4647, 0.6287], ["H", "2i", 0.0685, 0.6882, 0.7104], ["H", "2i", 0.0526, 0.8108, 0.2393], ["H", "2i", 0.1093, 0.1512, 0.4723], ["H", "2i", 0.1564, 0.3854, 0.7536], ["H", "2i", 0.1351, 0.7253, 0.1329], ["H", "2i", 0.2214, 0.5432, 0.591], ["H", "2i", 0.3099, 0.9425, 0.2581], ["H", "2i", 0.3793, 0.0516, 0.9149], ["H", "2i", 0.3906, 0.7894, 0.7636], ["H", "2i", 0.461, 0.4032, 0.0239], ["H", "2i", 0.4138, 0.7854, 0.0802], ["H", "2i", 0.4987, 0.7219, 0.3604], ["Zn", "1a", 0, 0, 0], ["C", "2i", 0.0921, 0.2421, 0.0705], ["C", "2i", 0.1101, 0.4889, 0.6777], ["C", "2i", 0.1189, 0.4506, 0.1387], ["C", "2i", 0.1784, 0.0295, 0.6884], ["C", "2i", 0.1958, 0.3392, 0.0759], ["C", "2i", 0.2493, 0.9919, 0.4508], ["C", "2i", 0.2705, 0.9471, 0.5955], ["C", "2i", 0.3332, 0.134, 0.9608], ["C", "2i", 0.3311, 0.9092, 0.3675], ["C", "2i", 0.3753, 0.8222, 0.6526], ["C", "2i", 0.3761, 0.3305, 0.0203], ["C", "2i", 0.4353, 0.7859, 0.425], ["C", "2i", 0.4462, 0.2256, 0.9627], ["C", "2i", 0.4568, 0.7437, 0.5673], ["O", "2i", 0.0911, 0.1464, 0.6289], ["O", "2i", 0.1307, 0.8194, 0.1426], ["O", "2i", 0.1514, 0.1116, 0.3922], ["O", "2i", 0.1889, 0.978, 0.8209], ["O", "2i", 0.1886, 0.57, 0.091], ["Br", "2i", 0.4023, 0.4266, 0.3515]], "relaxed_in": "r²SCAN+rVV10", "starting_structure": "a measured one from the Crystallography Open Database"}, "ground_state": {"method": "r²SCAN+rVV10", "program": "dft", "energy_above_hull_meV_per_atom": 207, "magnetic_order": "none"}, "notes_on_the_results": {"notes": ["By Löwdin's projections, Br's p orbital along the axis of Vzz holds 1.21 electrons, and the two across it 1.95 each on average. These counts move charge from anions to cations, so they compare only between sites with like neighbours, and to about 0.03 electron. In our tests such counts followed large changes of a gradient, but not always those of about 10%.", "Where the asymmetry is near 1, Vzz's sign and axis say little.", "The remaining notes are on the crystal's structure and ground state.", "Its volume ends 6% smaller than in the measured structure from which it began. The calculation leaves out thermal and zero-point expansion."]}, "run_times": {"this_property": ["r²SCAN+rVV10 single point with electric field gradients (73 atoms, 60 k-points): 32 s on 16 vCPUs (AMD EPYC).", "r²SCAN+rVV10 single point (73 atoms, 60 k-points): 54 s on 16 vCPUs (AMD EPYC).", "Together these used 23 vCPU-minutes."]}}